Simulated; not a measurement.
{"subject": "Segregation of Si in place of Mo to the coincidence interface of tetragonal MoSi2(110) with Ta-terminated WC-type TaN(0001)", "series": ["Guests in place of Mo at the coincidence interface of tetragonal MoSi2(110) with Ta-terminated WC-type TaN(0001), in which the guest changes", "Si in place of Mo at the interfaces of MoSi2 (C11b), in which the other material or the faces that meet changes"], "method": "Plane-wave PAW r²SCAN, at a cutoff of 510 eV, with no spin–orbit coupling, zero-point energy or entropy. The periodic cell has 135 sites and one guest for every 0.71 nm² of the interface, 9.0 Å from its images. Its size is fixed, and its second interface, whose atoms are held, is 13.6 Å away across the MoSi2. The learned potential PET-MAD proposed forms at the interface from 45 starts. r²SCAN relaxed 5 of those forms, mostly the likeliest to be lowest. The perfect crystal, in a cell of 81 sites, was searched likewise. A guest beside a vacancy wasn't tried, and a large one may lie lower there. Nor was it tried on the sites of the TaN or inside that, where it may lie lower. Relaxations ran to 0.015 eV/Å, looser than the program's default, on 6 k-points with a Gaussian smearing of 0.25 eV. Each energy is a single point on 34 k-points, at a smearing of 0.15 eV, with a search for lower electronic states, extrapolated to no smearing. In those the program solves a few k-points and interpolates to the rest, which isn't its default, and the search's trials take a coarser mesh. The other cells' meshes are about as dense. The other methods are such single points on r²SCAN's lowest structures, scaled to their own volume of MoSi2: PBEsol (480 eV, lengths × 0.9978) and RPBE (480 eV, lengths × 1.0101). Neighbours are an element's atoms up to 1.25 times as far as its nearest. A segregation energy is a form's energy less that of the guest's lowest form in the perfect crystal, so a negative one means that the interface binds it. The perfect crystal's lowest form was also relaxed in r²SCAN in a cell of 432 sites. That changes its lowest energy by -0.42 eV in r²SCAN, -0.34 eV in PBEsol and -0.31 eV in RPBE, and the segregation energies count from there. Whether the guest would dissolve or precipitate isn't tested.", "known_errors": "In our tests on 6 cases at interfaces, twice the area moved the lowest segregation energy by 0.04 eV on average (8% of the mean size, and at most 0.11 eV), and the change in the work of separation by 0.07 eV on average (8% of the mean size, and at most 0.18 eV). Harder searches on other potentials found a form over 0.05 eV lower, in the bulk or at the interface, in none of 20 random cases, and on the faces in 4 of 20. None of those tests had a compound wire or SiO2. In MoSi2 and WSi2 a defect's energy can converge slowly with the cell's size. So a weak binding's sign may differ at a lower coverage. ", "lab_check": "Too few measurements could be compared to pass or fail our segregation energies at interfaces. Against the only one, a loosely measured enthalpy at Al's interface with Al₂O₃, r²SCAN bound the guest too weakly, by 57% of the measured size.", "clean_interface": {"method": "r²SCAN", "surface_cells_of_wire_and_partner": [4, 9], "angle_between_their_shortest_lattice_vectors_deg": 0.1, "wire_strain_percent": 0, "partner_principal_strains_percent": [2.8, 2.5], "wire_thickness_A": 13.6, "partner_thickness_A": 11.0, "wire_atoms_in_a_full_layer": 12, "wire_atoms_added_at_the_interface": 0, "wires_outer_layers": [{"atoms": 12, "spacing_from_the_partners_first_layer_A": 2.36}], "pairs_across_the_interface": {"Mo-N": {"shortest_A": 3.85}, "Mo-Ta": {"shortest_A": 2.56, "within_3.89_A": {"pairs_per_nm2": 24.0, "mean_A": 3.26}}, "Si-N": {"shortest_A": 3.72}, "Si-Ta": {"shortest_A": 2.53, "within_3.37_A": {"pairs_per_nm2": 25.4, "mean_A": 2.82}}}, "work_of_separation_J_m2": 4.58, "work_of_parting_one_layer_within_the_wire_J_m2": 3.77, "found_by": "learned potentials' searches over translations and the number of the wire's formula units, with the lowest forms relaxed in r²SCAN. The orientation and termination were chosen, and the interface was kept sharp."}, "in_the_perfect_crystal": [{"form": "in place of Mo", "r²SCAN": {"site_without_the_guest": {"neighbours": "10 Si at a mean 2.60 Å and 4 Mo at a mean 3.20 Å", "Voronoi_volume_A3": 13.3}, "guest_off_that_site_A": 0.4, "guest_to_neighbours_A": {"Si": [2.43, 2.43, 2.63, 2.64, 2.68, 2.68, 2.68, 2.69, 2.97, 2.97], "Mo": [2.92, 2.92, 3.54, 3.54]}, "guest_Voronoi_volume_A3": 13.9, "largest_move_of_the_host_A": 0.17, "guest_Bader_charge_e": 0.02}}], "at_the_interface": [{"form": "in place of Mo, 1.2 Å from the plane (the roomiest site)", "such_places_per_nm2": 1.41, "r²SCAN": {"site_without_the_guest": {"neighbours": "8 Si at a mean 2.63 Å, 1 Ta at a mean 2.56 Å and 2 Mo at a mean 3.19 Å", "Voronoi_volume_A3": 14.4}, "guest_off_that_site_A": 0.47, "guest_to_neighbours_A": {"Si": [2.36, 2.38, 2.71, 2.79, 2.81, 2.82, 2.84, 2.9], "Ta": [2.68], "Mo": [2.84, 2.9]}, "guest_Voronoi_volume_A3": 14.5, "largest_move_of_the_host_A": 0.34, "guest_Bader_charge_e": -0.5, "segregation_energy_eV": -3.74}}, {"form": "in place of Mo, 1.0 Å from the plane", "such_places_per_nm2": 1.41, "r²SCAN": {"site_without_the_guest": {"neighbours": "8 Si at a mean 2.61 Å, 3 Ta at a mean 3.01 Å and 2 Mo at a mean 3.20 Å", "Voronoi_volume_A3": 14.2}, "guest_off_that_site_A": 0.61, "guest_to_neighbours_A": {"Si": [2.4, 2.44, 2.46, 2.67, 2.91, 2.96], "Ta": [2.67, 2.68, 2.82], "Mo": [3.07, 3.65]}, "guest_Voronoi_volume_A3": 14.5, "largest_move_of_the_host_A": 0.27, "guest_Bader_charge_e": -0.37, "segregation_energy_eV": -1.98}}, {"form": "in place of Mo, 0.9 Å from the plane", "such_places_per_nm2": 1.41, "r²SCAN": {"site_without_the_guest": {"neighbours": "8 Si at a mean 2.61 Å, 3 Ta at a mean 3.04 Å and 2 Mo at a mean 3.20 Å", "Voronoi_volume_A3": 14.2}, "guest_off_that_site_A": 0.61, "guest_to_neighbours_A": {"Si": [2.36, 2.37, 2.74, 2.83, 2.84, 2.9], "Ta": [2.57, 2.62, 3.03], "Mo": [2.92]}, "guest_Voronoi_volume_A3": 14.7, "largest_move_of_the_host_A": 0.27, "guest_Bader_charge_e": -0.3, "segregation_energy_eV": -1.92}}, {"form": "in place of Mo, 3.5 Å from the plane (the tightest site)", "such_places_per_nm2": 1.41, "r²SCAN": {"site_without_the_guest": {"neighbours": "10 Si at a mean 2.61 Å and 4 Mo at a mean 3.19 Å", "Voronoi_volume_A3": 13.2}, "guest_off_that_site_A": 0.53, "guest_to_neighbours_A": {"Si": [2.38, 2.45, 2.51, 2.57, 2.58, 2.64, 2.75, 2.95], "Mo": [2.75, 2.89]}, "guest_Voronoi_volume_A3": 13.7, "largest_move_of_the_host_A": 0.25, "guest_Bader_charge_e": -0.05, "segregation_energy_eV": -0.11}}], "lowest_form": {"segregation_energy_eV": {"r²SCAN": -3.74, "PBEsol": -3.47, "RPBE": -3.4}, "agreement": "The methods agree on the sign. In r²SCAN, PBEsol and RPBE the interface binds the guest. They span 0.34 eV, or 9% of the largest."}, "cohesion": {"method": "The cell is parted between its two materials by 13 Å of vacuum, with a dipole correction, and relaxed. The change in the work of separation is the guest's energy on the faces less that in its lowest form at the interface (Rice and Wang's measure), so a positive one strengthens it and a negative one embrittles it. This is ideal brittle parting, with no plasticity, and it matters only as far as the guest gathers there. r²SCAN relaxed 2 of the potential's forms on the faces. The two materials stay joined at the cell's second interface.", "lab_check": "This sort missed its lab check, of the sign of a guest's effect on adhesion. With the guest in the lowest form that counted on either face, r²SCAN (in some cases r²SCAN+rVV10) had the right sign in 12 of 13 cases where it lowers a measured adhesion, and in 6 of 11 where it raises one (3 of 11 before we found values on oxides' faces unsound, and stopped counting them). With the guest kept on the wire's face those were 9 of 13 and 9 of 11. Most of the measurements are loose, and a bare face can be far more reactive than a real one.", "doubts": ["Some of these results are doubtful; see the notes after them."], "with_the_guest_on_the_face_of_the_wire": {"form": "in place of Mo, 0.2 Å beneath the outermost plane of the face of MoSi2", "r²SCAN": {"site_without_the_guest": {"neighbours": "8 Si at a mean 2.58 Å and 2 Mo at a mean 3.15 Å"}, "guest_to_neighbours_A": {"Si": [2.5, 2.5, 2.72, 2.72, 2.73, 2.73, 2.74, 2.74], "Mo": [3.0, 3.01]}, "largest_move_of_the_host_A": 0.15, "guest_Bader_charge_e": -0.21, "change_in_work_function_eV": 0.23, "segregation_energy_eV": -4.18}, "change_in_work_of_separation_eV_per_guest": {"r²SCAN": -0.45, "PBEsol": -0.51, "RPBE": -0.43}, "at_this_coverage": {"r²SCAN": {"J_m2": -0.1, "percent_of_the_clean_work": -2.2}}, "agreement": "The methods agree on the sign. In r²SCAN, PBEsol and RPBE it lowers the work of this parting, which isn't the easiest. They span 0.08 eV, or 16% of the largest."}, "with_the_guest_on_the_face_of_the_other_material": {"form": "1.9 Å beyond the outermost plane of the face of TaN, with one Mo site left empty on the other face", "r²SCAN": {"site_without_the_guest": {"neighbours": "8 Si at a mean 2.58 Å and 2 Mo at a mean 3.15 Å"}, "guest_to_neighbours_A": {"Ta": [2.57, 2.57, 2.58]}, "largest_move_of_the_host_A": 0.07, "guest_Bader_charge_e": -0.94, "change_in_work_function_eV": -0.07, "segregation_energy_eV": -4.9}, "change_in_work_of_separation_eV_per_guest": {"r²SCAN": -1.16, "PBEsol": -0.7, "RPBE": -0.99}, "at_this_coverage": {"r²SCAN": {"J_m2": -0.26, "percent_of_the_clean_work": -5.7}}, "agreement": "The methods agree on the sign. In r²SCAN, PBEsol and RPBE it lowers the work of separation of the interface. They span 0.46 eV, or 40% of the largest."}, "notes_on_the_results": {"doubts": ["In r²SCAN, on the faces, the cell without the guest is magnetic, which may be an artefact.", "The clean MoSi2 parts more easily within itself, so this isn't where the joint would break, and its own atoms may also gain by staying on the other face."]}}, "structure": {"about": "The lowest form at the interface, relaxed in r²SCAN, in Å, from the guest outwards. The interface is normal to z.", "cell": [[9.035, 0.0, 0.0], [4.496, 7.837, 0.0], [-0.118, 0.205, 24.664]], "atoms": "Si 0.00 0.00 0.00; Si 1.14 0.71 -1.94; Si -1.21 -0.65 -1.95; Ta -0.02 -0.09 2.67; Si 2.28 1.31 0.62; Si 2.32 -1.44 0.59; Si 0.01 -2.74 0.62; Si -0.10 2.76 0.59; Mo 1.07 -1.90 -1.82; Si -2.40 1.39 0.62; Si -2.45 -1.43 0.61; Mo -1.16 1.95 -1.82; Si 3.35 -0.63 -1.86; Si -1.17 -3.25 -1.84; Si 1.08 3.29 -1.86; Si -3.44 0.67 -1.84; Ta 1.41 2.53 2.79; Ta -1.50 2.52 2.81; Ta 2.94 -0.11 2.80; Ta -3.01 -0.08 2.79; Mo -0.04 0.05 -4.12; Ta 1.50 -2.65 2.81; Ta -1.54 -2.64 2.80; Mo 3.33 1.98 -1.91; Mo -3.41 -1.93 -1.89; Mo 4.46 0.01 0.38; Mo 2.22 3.88 0.39; N 1.45 0.77 4.21; N -1.52 0.77 4.21; N -0.03 -1.81 4.21; Si 2.21 -1.26 -4.12; Si -0.03 -2.55 -4.12; Si -0.06 2.65 -4.13; Si -2.29 1.37 -4.13; Si 2.23 1.37 -4.19; Si -2.31 -1.26 -4.18; Si 4.48 2.61 0.13; Si -4.59 -2.64 0.12; N -0.03 3.40 4.23; N 3.00 -1.83 4.23; N -3.04 -1.83 4.22; Ta -0.03 -0.10 5.62; Ta 4.47 2.54 2.66; Ta -4.52 -2.67 2.65; Mo 2.22 -3.86 -4.13; Mo 4.48 0.05 -4.13; Mo -2.29 -3.86 -4.13; N 2.97 3.39 4.19; N 4.48 0.78 4.19; Ta 1.47 2.51 5.63; Ta -1.55 2.51 5.62; Ta 2.98 -0.10 5.63; Ta -3.05 -0.10 5.63; Ta 1.48 -2.72 5.63; Ta -1.53 -2.72 5.64; Si -1.16 -0.55 -6.43; Si 1.07 0.73 -6.42; Si 4.45 2.66 -4.14; Si -4.54 -2.55 -4.15; Mo 1.09 -1.88 -6.38; Si 5.62 3.30 -1.93; Mo -1.18 2.05 -6.40; Si -5.72 -3.26 -1.94; Si -1.18 -3.19 -6.39; Si 3.37 -0.56 -6.40; N 1.47 0.75 7.07; N -1.54 0.75 7.05; Si -3.43 0.74 -6.40; Si 1.08 3.35 -6.39; N -0.04 -1.86 7.06; Mo -3.43 -1.87 -6.40; Mo 3.34 2.05 -6.41; Ta 4.47 2.51 5.59; Ta -4.54 -2.71 5.62; Mo 6.70 3.91 0.32; N -0.04 3.37 7.05; N 2.99 -1.86 7.06; N -3.04 -1.87 7.07; N 5.98 3.39 4.19; N 2.97 3.37 7.06; N 4.48 0.75 7.06; Ta -0.04 -0.14 8.50; Mo -0.04 0.10 -8.66; Ta -1.56 2.48 8.46; Si -0.01 -2.49 -8.61; Ta 1.46 2.48 8.50; Si 2.19 -1.21 -8.62; Ta 2.98 -0.14 8.51; Ta -3.04 -0.14 8.49; Ta 1.47 -2.74 8.47; Si -2.31 -1.19 -8.68; Si 2.22 1.43 -8.69; Ta -1.54 -2.75 8.52; Si -0.05 2.72 -8.70; Si -2.28 1.42 -8.73; Si -5.69 -3.20 -6.42; Si 5.61 3.35 -6.42; Mo -2.30 -3.80 -8.65; Mo 2.24 -3.81 -8.69; Mo 4.48 0.13 -8.66; N 5.97 3.36 7.04; Ta 4.46 2.48 8.46; Ta -4.54 -2.75 8.49; N -1.55 0.73 9.89; N 1.47 0.72 9.91; N -0.03 -1.89 9.93; Si -4.56 -2.50 -8.69; Si 4.47 2.73 -8.69; N -0.05 3.32 9.89; N 3.00 -1.90 9.91; N -3.05 -1.89 9.95; N 2.96 3.31 9.93; N 4.49 0.70 9.90; Si -1.20 -0.57 -11.01; Mo 1.05 -1.83 -10.90; Si 1.15 0.72 -11.02; Mo -1.05 2.03 -10.93; Si -1.12 -3.13 -10.69; Si 3.32 -0.53 -10.69; Ta -0.01 -0.08 11.36; Mo -3.47 -1.79 -10.91; Si -3.49 0.85 -11.04; Si 1.12 3.51 -11.01; Mo 3.33 2.15 -10.92; Ta -1.66 2.54 11.25; Ta 1.41 2.38 11.38; Ta 1.50 -2.74 11.31; Ta -3.00 -0.16 11.35; Ta 3.02 -0.16 11.45; Ta -1.53 -2.79 11.46; N 5.92 3.35 9.83; Ta 4.46 2.43 11.29; Ta -4.54 -2.82 11.36; Si -5.77 -3.09 -11.05; Si 5.66 3.39 -11.15"}, "run_times": ["relaxations with the learned potential PET-MAD, which propose the guest's sites, 3 runs (81 to 135 atoms): 37 to 235 s each on 16 vCPUs (AMD EPYC, Intel Xeon).", "r²SCAN relaxation, 10 runs (81 to 135 atoms): 62 to 791 s each on 8 vCPUs (AMD EPYC, Intel Xeon).", "r²SCAN single point, with a search for lower electronic states, in the DFT code, 4 runs (81 atoms): 231 to 407 s each on 8 vCPUs (AMD EPYC).", "PBEsol stresses of the perfect crystal, for its lattice, in the DFT code (3 atoms): 20 s on 16 vCPUs (AMD EPYC).", "PBEsol single point, with a search for lower electronic states, in the DFT code, 4 runs (81 atoms): 78 to 196 s each on 8 vCPUs (AMD EPYC, Intel Xeon).", "RPBE stresses of the perfect crystal, for its lattice, in the DFT code (3 atoms): 19 s on 16 vCPUs (AMD EPYC).", "RPBE single point, with a search for lower electronic states, in the DFT code, 4 runs (81 atoms): 99 to 221 s each on 8 vCPUs (AMD EPYC).", "r²SCAN single point, with a search for lower electronic states, in the DFT code, 5 runs (135 atoms): 621 to 1,115 s each on 16 vCPUs (AMD EPYC, Intel Xeon).", "PBEsol single point, with a search for lower electronic states, in the DFT code, 5 runs (135 atoms): 23 to 97 s each on one H200.", "RPBE single point, with a search for lower electronic states, in the DFT code, 5 runs (135 atoms): 30 to 83 s each on one H200.", "r²SCAN relaxation, in which at least one calculation stopped for want of memory, 4 runs: 716 to 1,073 s each on 8 vCPUs (AMD EPYC, Intel Xeon).", "r²SCAN relaxation, 4 runs (135 atoms): 13 to 18 s each on one H200.", "r²SCAN single point, with a search for lower electronic states, in the DFT code, 3 runs (135 atoms): 97 to 166 s each on one H200.", "rev-vdW-DF2 stresses of the perfect crystal, for its lattice, in the DFT code (3 atoms): 36 s on 16 vCPUs (Intel Xeon).", "rev-vdW-DF2 single point, with a search for lower electronic states, in the DFT code, 2 runs (81 atoms): 112 to 207 s each on 8 vCPUs (AMD EPYC, Intel Xeon).", "r²SCAN relaxation (432 atoms): 30 s on one H100.", "r²SCAN single point, with a search for lower electronic states, in the DFT code, 2 runs (432 atoms): 45 to 69 s each on one H100.", "PBEsol single point, with a search for lower electronic states, in the DFT code, 2 runs (432 atoms): 21 to 35 s each on one H100.", "RPBE single point, with a search for lower electronic states, in the DFT code, 2 runs (432 atoms): 20 to 32 s each on one H100.", "rev-vdW-DF2 single point, with a search for lower electronic states, in the DFT code, 2 runs (432 atoms): 21 to 34 s each on one H100."]}